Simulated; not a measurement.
{"formula": "C17H9Cl2NO3Zn", "space_group": "P-1", "property": "orbital make-up of the electronic states", "method": {"name": "r²SCAN+rVV10, with Löwdin's projections of the states", "program": "our DFT code", "known_error": "In our tests on 61 crystals, our DFT code and VASP agreed within 0.05 eV on a centre and 1 point on a share nine times in ten, but another choice of orbitals often changes a share by 10 to 60% of itself, and typically moves a centre by 0.1 eV, or by 0.3 for an early metal's d and 0.7 for a metal's p."}, "notes": ["Our DFT code projects the states on free atoms' orbitals, made orthogonal by Löwdin's method, and our own script averages over energy, so counts and shares are approximate.", "A shell's centre is the mean energy of the middle 80% of its filled states, over all its element's atoms, and its marks are the means around their 10% and 90% points. Its count includes its share of the bonds, so a formally empty shell has one too.", "What a shell has below the lowest energy that is counted, as in the 2s bands of N, O and F, is left out, so its count can be short.", "In our tests against measurement (in arXiv:1505.05245 and arXiv:2007.11150), r²SCAN put the d states of Zn and Cd 1.6 to 3.2 eV too high.", "Energies are from the valence-band top, and states are counted down to −12 eV, or −17 for Zn 3d. A shell may have gaps between its marks, so its centre is a mean and needn't be a level. Weight in a distant band can pull a mark far out, and the centre too.", "The shares of the highest filled and the lowest empty state are means over any states that are degenerate with them. Those within 0.3 eV can differ, since a flatter band nearby can outweigh that state.", "The rest of the states lies in shells that aren't named, such as most elements' outer s, or in no orbital, as between the atoms. Most metals' empty p shells aren't projected on, so their neighbours' counts and shares take in part of that weight."], "caution": "The crystal's structure or ground state is in some doubt; see the notes after the results.", "structure": {"cell": {"a": 8.064, "b": 9.239, "c": 9.807, "alpha": 99.24, "beta": 97.46, "gamma": 91.99}, "sites": [["N", "2i", 0.0567, 0.3407, 0.2059], ["H", "2i", 0.018, 0.1445, 0.6165], ["H", "2i", 0.1141, 0.5981, 0.9463], ["H", "2i", 0.1231, 0.3418, 0.8242], ["H", "2i", 0.2391, 0.9268, 0.8526], ["H", "2i", 0.4106, 0.9812, 0.7673], ["H", "2i", 0.3744, 0.8654, 0.2736], ["H", "2i", 0.3655, 0.6183, 0.1299], ["H", "2i", 0.4359, 0.0846, 0.4972], ["H", "2i", 0.4725, 0.5758, 0.7901], ["Zn", "2i", 0.1324, 0.1434, 0.0971], ["C", "2i", 0.0392, 0.5603, 0.846], ["C", "2i", 0.0433, 0.4177, 0.777], ["C", "2i", 0.0555, 0.7736, 0.4266], ["C", "2i", 0.0546, 0.628, 0.3528], ["C", "2i", 0.1563, 0.8034, 0.5513], ["C", "2i", 0.155, 0.5214, 0.4098], ["C", "2i", 0.1502, 0.3806, 0.3304], ["C", "2i", 0.2554, 0.6975, 0.6075], ["C", "2i", 0.2595, 0.5547, 0.5413], ["C", "2i", 0.2524, 0.2666, 0.3793], ["C", "2i", 0.2983, 0.9094, 0.758], ["C", "2i", 0.359, 0.4432, 0.5953], ["C", "2i", 0.3528, 0.3011, 0.5148], ["C", "2i", 0.4501, 0.7812, 0.3105], ["C", "2i", 0.4439, 0.6413, 0.2302], ["C", "2i", 0.4474, 0.1911, 0.5633], ["C", "2i", 0.4628, 0.4693, 0.7244], ["O", "2i", 0.1816, 0.932, 0.6403], ["O", "2i", 0.2515, 0.1444, 0.3032], ["O", "2i", 0.3414, 0.7593, 0.7298], ["Cl", "2i", 0.1073, 0.8836, 0.081], ["Cl", "2i", 0.3454, 0.2209, 0.9979]], "relaxed_in": "r²SCAN+rVV10", "starting_structure": "a measured one from the Crystallography Open Database"}, "values": {"filled_shells": {"N 2p": {"electrons_per_atom": 3.6, "centre_eV": -4.84, "lower_mark_eV": -9.8, "upper_mark_eV": -1.4}, "H 1s": {"electrons_per_atom": 0.7, "centre_eV": -5.88, "lower_mark_eV": -9.6, "upper_mark_eV": -3.0}, "Zn 3d": {"electrons_per_atom": 10.0, "centre_eV": -5.08, "lower_mark_eV": -5.7, "upper_mark_eV": -3.6}, "C 2p": {"electrons_per_atom": 2.6, "centre_eV": -5.3, "lower_mark_eV": -9.9, "upper_mark_eV": -1.2}, "O 2p": {"electrons_per_atom": 4.4, "centre_eV": -4.92, "lower_mark_eV": -9.2, "upper_mark_eV": -1.1}, "Cl 3p": {"electrons_per_atom": 5.7, "centre_eV": -1.57, "lower_mark_eV": -3.9, "upper_mark_eV": -0.8}}, "shares_within_0.3_eV_of_the_valence_band_top_percent": {"C 2p": 73, "O 2p": 20, "H 1s": 2, "Cl 3p": 2, "N 2p": 1, "the rest": 1}, "shares_within_0.3_eV_of_the_conduction_band_bottom_percent": {"C 2p": 68, "O 2p": 18, "N 2p": 10, "Cl 3p": 1, "H 1s": 1, "the rest": 2}, "shares_of_the_highest_filled_state_percent": {"C 2p": 68, "O 2p": 25, "H 1s": 3, "Cl 3p": 2, "N 2p": 1, "the rest": 1}, "shares_of_the_lowest_empty_state_percent": {"C 2p": 70, "O 2p": 19, "N 2p": 8, "H 1s": 1, "the rest": 3}}, "ground_state": {"method": "r²SCAN+rVV10", "program": "our DFT code", "energy_above_hull_meV_per_atom": 237, "magnetic_order": "none"}, "notes_on_the_results": {"notes": ["The remaining notes are on the crystal's structure and ground state.", "Its volume ends 5% smaller than in the measured structure from which it began. The calculation leaves out thermal and zero-point expansion.", "In our tests on crystals of molecules, so narrow a gap in r²SCAN+rVV10 was typically 25 to 40% narrower than HSE06's, which may itself be too narrow."]}, "run_times": {"this_property": ["Our DFT code, r²SCAN+rVV10 single point with density of states (66 atoms, 36 k-points, 252-point k-mesh for the density of states): 5.8 min on 16 vCPUs (Intel Xeon)."]}}